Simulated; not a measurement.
{"formula": "Sr2ZnBiSb", "space_group": "Cmc2_1", "property": "Bader charges", "method": {"name": "r²SCAN+rVV10, with Bader's analysis of the density", "program": "our DFT code", "known_error": "In our tests on over 100 crystals, our DFT code's and VASP's mean charges of an element differed by 0.01 e in the median, and by about 0.3 e at most, in perchlorates, where our DFT code's match a calculation with all the electrons."}, "notes": ["Sites are numbered by element in the order of the structure's list, and are given only where an element's atoms differ by 0.05 e or more.", "A Bader charge is not an oxidation state: in a salt it's usually smaller, and in an alloy it also counts how the atoms share the space.", "Our own script averages the atoms' charges, and gives any maximum of the density on a bond between two like atoms of a non-metal or metalloid to those atoms.", "The values leave out spin–orbit coupling.", "The remaining notes are on the crystal's structure and ground state.", "The ground state's two gaps alone don't show whether spin–orbit coupling has inverted the bands.", "Without spin–orbit coupling, the gap in r²SCAN+rVV10 of a compound of Pb, Bi or Po can be far wider than the real one, as it is in PbTe and Bi₂Te₃.", "With spin–orbit coupling a gap in r²SCAN+rVV10 is usually too narrow, unless the bands are inverted, so it needn't be nearer the real one than the gap without."], "structure": {"cell": {"a": 4.716, "b": 17.783, "c": 7.715}, "sites": [["Sr", "4a", 0, 0.0222, 0], ["Sr", "4a", 0, 0.2033, 0.3019], ["Zn", "4a", 0, 0.4126, 0.151], ["Bi", "4a", 0, 0.1661, 0.7372], ["Sb", "4a", 0, 0.4344, 0.7861]], "relaxed_in": "r²SCAN+rVV10", "starting_structure": "a calculated one from the Open Quantum Materials Database"}, "values": {"mean_charges_e": {"Sr": 1.39, "Zn": 0.13, "Bi": -1.41, "Sb": -1.5}, "charges_of_unlike_sites_e": {"Sr1": 1.36, "Sr2": 1.42}, "mean_basin_volumes_Å3": {"Sr": 21.3, "Zn": 20.1, "Bi": 53.3, "Sb": 45.6}}, "ground_state": {"method": "r²SCAN+rVV10", "program": "our DFT code", "energy_above_hull_meV_per_atom": 21, "magnetic_order": "none"}, "run_times": {"this_property": ["Our DFT code, r²SCAN+rVV10 single point with Bader charges (10 atoms, 144 k-points): 45 s on 4 vCPUs (AMD EPYC)."]}}